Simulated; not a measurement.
{"material": "amorphous Nb₀.₇Al₀.₃O₂.₂ on GaN", "family": "amorphous insulators on GaN and silicon carbide", "design": {"channel": "GaN", "host": "Nb", "guest": "Al", "share": 0.3, "nitrogen": 0}, "what": "band alignment of amorphous Nb₀.₇Al₀.₃O₂.₂ on GaN(0001)", "method": "The line-up is the mean of 10 stacks in r²SCAN, and the insulator's edges are the median of 6 vibrating cells in dielectric-dependent PBE0. All were quenched with the learned potential PET-MAD. The channel's edges are HSE06's, with spin–orbit coupling. The code is our DFT code, but for the channel's lattice and spin–orbit shift and the permittivity, which are VASP's. The interfaces are abrupt, with no interlayer. A stack has a gap if r²SCAN gives it over 0.3 eV at its one k-point. The others are averaged in, and the barriers are unsound if they are the majority. VASP is version 6.6.1, in our patched build r9 for the channel, and our patched build r10 for the permittivity. Stacks and cells of the glass are tested by their structures, with limits of our own, and those that fail are left out of the means. A stack fails if no chain of bonds leads through its insulator, if it holds a molecule of N₂, or if it partly crystallised. A cell of the glass fails for either of the last two reasons, and also counts as partly crystallised if neighbouring cations' bond-order vectors q₆ overlap by over 0.5 on average. One with a bond between two anions is also run in r²SCAN on 2×2×2 k-points, and fails unless it has a gap of at least 0.5 eV there. Any that fail several tests are counted under only one. The method's own check against measurements was made without these tests. In 6 of the 6 cells of the glass that count, the conduction edge passes over a different number of empty levels in the snapshot than at rest, so its shift with the vibrations is partly a change of level. PET-MAD gives forces in two ways, as the gradient of its energy and by a quicker direct prediction, which needn't agree with it. The glass alone was quenched with the gradient. The stacks, and the glasses in the method's own check against measurements, were quenched with the direct forces. On average, the middles of the stacks' films are 81% as dense as the glass. The optical permittivity is from r²SCAN in VASP.", "check_against_measurements": {"summary": "Barriers for holes were compared with 18 photoemission values from three groups, mostly of simple oxides on GaN. A change of insulator within one group's values was 0.63 eV off, against 1.03 eV for predicting no change, but among the metal oxides alone it was hardly better than predicting no change. Barriers for electrons failed the same check (1.6 eV off, no better than no change), and oxynitrides, the interface's own dipole and the other properties are unchecked.", "properties": {"barrier for holes": {"bar": "missed, with an error in a change of 0.63 eV, where 0.5 was allowed and predicting no change gives 1.03", "least_change_taken_as_resolved": "0.65 eV"}}, "failed": {"barrier for electrons": "an error in a change of 1.63 eV, against a bar of 0.50 and 1.60 for predicting no change"}}, "known_limit": "Against 12 measured cases on GaN and SiC, ten of this method's conduction edges were within about 0.8 eV, as often high as low. MgO's was about 3 eV too low, and that of an oxide of Al and Ti 1.5 eV too high. So a change in the barrier for electrons between insulators was no better than predicting none.", "caveats": ["By our own rule, a cell is partly crystallised if its cations' strongest Bragg peak is over half a perfect crystal's. Glassy ones have 0.15 to 0.4 of it, and some lie between.", "The hybrid's gaps of these glasses can miss those of real films by about 2 eV either way. Silica's is 9.9 eV against a measured 8.9 (Afanas'ev and Stesmans, 2000), and MgO's barriers on GaN are 2.3 eV for holes and 0.1 for electrons, against a measured 1.2 and 2.8 (Supardan and colleagues, 2019)."], "percent_of_stacks_with_a_gap": 100.0, "channel_gap_ev": 3.154, "values": {"electron_barrier_ev": null, "hole_barrier_ev": 1.421, "insulator_gap_ev": null, "density_g_cm3": 3.624, "optical_permittivity": 3.648}, "standard_errors_of_sampling": {"electron_barrier_ev": null, "hole_barrier_ev": 0.104, "insulator_gap_ev": null, "density_g_cm3": 0.034, "optical_permittivity": 0.038}, "tests_of_the_structures": {"stacks": {"calculated": 10, "passed": 10}, "cells_of_the_glass": {"calculated": 6, "passed": 6}}, "definitions": "The barrier for holes is the channel's valence edge less the insulator's, and that for electrons is the insulator's conduction edge less the channel's. By our own rule, the glass's valence edge passes over one filled level for every 20 anions, which in oxides usually puts it 0.2 to 0.7 eV under the highest, and with nitrogen can put it further. Its conduction edge passes over up to as many empty levels that are spread over fewer than ten atoms.", "notes_on_the_results": {"why_null": "Values of electron_barrier_ev and insulator_gap_ev that aren't known to be sound are left out."}, "run_times": ["r²SCAN and HSE06 on the channel's crystal in our DFT code (4 atoms): 11 s on 16 vCPUs (Intel Xeon).", "melt and quench of the insulator on the channel with PET-MAD, 10 runs (286 atoms): 745 to 2,671 s each on 16 vCPUs (AMD EPYC, Intel Xeon).", "r²SCAN relaxation of the stack in our DFT code, 10 runs (376 atoms): 476 to 778 s each on 16 vCPUs (AMD EPYC, Intel Xeon).", "melt, quench and vibrations of the glass with PET-MAD, on its energy's gradient, 6 runs (96 atoms): 3,819 to 3,945 s each on 4 vCPUs (AMD EPYC).", "r²SCAN relaxation of the glass in our DFT code, 6 runs (96 atoms): 129 to 460 s each on 16 vCPUs (AMD EPYC, Intel Xeon).", "levels of the glass in our DFT code, once with HSE06 and twice with dielectric-dependent PBE0, 6 runs (96 atoms): 182 to 456 s each on 16 vCPUs (AMD EPYC, Intel Xeon)."]}